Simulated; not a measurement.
{"formula": "LiTl2MnF6", "space_group": "I4/mmm", "property": "magnetocrystalline anisotropy and orbital moments", "method": {"name": "r²SCAN with spin–orbit coupling, in the projected form, by second variation", "program": "dft", "known_error": "Our tests hardly cover such a crystal, and so don't give its error. r²SCAN has no unique form for spins that can tilt. On 60 random magnets with small cells, in the DFT code but with older PAW data and coarser k-meshes, the spin–orbit part in its multicollinear form, which we trust less, differed from the projected form's by a median of 21%, and had the other sign for 6. In the projected form, second variation came within 10% of self-consistent runs for 56 of the 58 of those that had both."}, "notes": ["These values belong to the calculated collinear order, which may well not be the real one, and another order would have others.", "The anisotropy field is 2K/M, the magnetic hardness is √(K/μ₀M²), and the bound on the energy product is for a coercivity as large as that field.", "With so heavy an element, second variation can be a third off a self-consistent result.", "None of the insulators with first-row d³ or high-spin d⁵ ions that we set against measurement had a measured anisotropy over 0.3 meV per magnetic atom. Where the calculated one was larger, PBE and r²SCAN have differed by as much as a factor of two or three.", "The anisotropy is for 0 K, and includes the dipolar energy. We haven't tested the orbital moments against measurements.", "An element's sites are numbered as they come in the structure.", "The remaining notes are on the crystal's structure and ground state.", "In our tests on five chlorides and bromides, the gap in r²SCAN with a U was up to 1.5 eV too narrow. We have tested no fluoride, whose gap may be several eV too narrow.", "r²SCAN+U can choose the wrong magnetic order, or give one to a crystal that really has none."], "caution": "Some of these results are doubtful; see the notes after them.", "structure": {"cell": {"a": 5.847, "c": 8.262}, "sites": [["Li", "2a", 0, 0, 0], ["Tl", "4d", 0, 0.5, 0.25], ["Mn", "2b", 0, 0, 0.5], ["F", "4e", 0, 0, 0.2396], ["F", "8h", 0.2734, 0.2734, 0]], "relaxed_in": "r²SCAN+U (U = 1.7 eV on Mn)", "starting_structure": "a calculated one from the Open Quantum Materials Database"}, "values": {"anisotropy_constant_MJ_per_m3": 0.78, "anisotropy_energy_meV_per_magnetic_atom": 0.69, "easy_axis": "c", "direction_is_clear_of_the_known_error": null, "anisotropy_field_T": 6.0, "magnetic_hardness_parameter": 3.0, "bound_on_the_energy_product_kJ_per_m3": 22, "spin_magnetisation_T": 0.33, "orbital_moments_μB": {"spins along c": {"Mn": -0.026}, "spins along a": {"Mn": -0.004}}}, "ground_state": {"method": "r²SCAN+U", "program": "dft", "energy_above_hull_meV_per_atom": 10, "magnetic_order": "ferromagnetic", "kind_of_order_is_decided_in_this_method": false}, "notes_on_the_results": {"notes": ["These values may be far off, even in sign, since it is an insulator whose Mn has 4 of one spin's d orbitals, and none of the other's, over 80% full.", "Spin–orbit coupling is added to the collinear state by second variation. In r²SCAN the spin moments within atomic spheres are Mn 3.27, F1 0.06 μB. This calculation leaves out the U, so its moments and gap differ from the ground state's. Without spin–orbit coupling, and on a rough k-mesh, the gap is about 1.3 eV.", "The easy axis comes out as c. Spins at right angles to it, along a, cost 0.69 meV per magnetic atom more, so K = 0.78 MJ/m³.", "In meV per magnetic atom, the energy along a less that along c is made of +0.69 from spin–orbit coupling in second variation and +0.00 from the dipolar fields between the atoms (without a sample's shape). Half the change in each element's spin–orbit energy is Li +0.00, Tl +0.00, Mn +0.75, F −0.05. That splits what two elements cause together equally between them, and would add up to the first part if second order were exact.", "Orbital moments are means over a site's atoms, projected on orthogonalised (Löwdin) atomic orbitals, in second variation, and positive where parallel to the atom's spin.", "The dipolar part is summed over the spin density of the run without spin–orbit coupling. It leaves out each atom's field on itself, taking an atom to be all the points that lie nearest to it. With touching spheres as the atoms, it would be +0.02 meV per magnetic atom, in place of +0.00.", "In its projected form, r²SCAN sees the spin density only along the direction that is being tested, so a tilt of the spins away from that direction has no exchange field.", "The finest k-mesh has 600 points, with a smearing of 0.05 eV. The directions are compared by their free energies at that smearing. The PAW data and the cutoff, of 627 eV, are the defaults of the DFT code.", "The remaining notes are on the crystal's structure and ground state.", "The magnetic order is undecided, since the lowest states are too close to rank with confidence.", "The gap depends on the order: in r²SCAN+U and on the same k-points, another state, with opposed spins and no net moment, has a gap that is 0.20 eV wider."]}, "run_times": {"this_property": ["r²SCAN single point (10 atoms, 75 k-points, spin-polarised): 7 s on 4 vCPUs (Intel Xeon).", "NumPy and SciPy, dipolar sum over the spin density: 6 s on 4 vCPUs (Intel Xeon).", "r²SCAN single point with force-theorem magnetic anisotropy, continued from the converged state (10 atoms, 75 k-points, 600-point k-mesh for the non-self-consistent bands, spin-polarised): 57 s on 4 vCPUs (Intel Xeon).", "Together these used 4.7 vCPU-minutes."]}}